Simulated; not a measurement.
{"formula": "C8H17N3O4", "space_group": "P2_1", "property": "relaxed structure and formation energy", "method": {"name": "r²SCAN+rVV10", "program": "dft", "known_error": "On molecular and organic crystals with hydrogen in our tests, none with a Hubbard U, it put 14 formation energies 0.1 eV per atom below their measured enthalpies, and made volumes 5% too small, on average. Its competing phases and elements may have used any of our builds. Put on one zero, their energies agreed within 0.13 meV per atom in nine of ten, but about one magnetic run in fifty ended in another state."}, "notes": ["The hull is built from a list of measured and predicted phases of these elements, in the same method. Most of those were relaxed by a learned potential and then loosely by DFT, which in a few left the potential's cell as it was.", "The formation energy leaves out zero-point energy, which matters with so much hydrogen, and in our tests those of compounds rich in N–H bonds lay 0.06 to 0.19 eV per atom below their measured enthalpies.", "The cohesive energy is relative to free atoms, and not to free molecules.", "An organic compound can lie far above the hull and still keep, since its bonds change only over high barriers.", "The groups are judged by their atoms' distances, and leave out bonds to metals.", "A label such as C1 counts that element's sites, in the structure's order.", "The formation energy is relative to graphite, H₂ molecules, O₂ molecules and N₂ molecules.", "Our list of phases has no other structure of this formula, so none was compared.", "In a crystal of molecules, the gap in r²SCAN+rVV10 was typically 35 to 45% narrower than by G₀W₀ in our tests."], "structure": {"cell": {"a": 6.759, "b": 4.952, "c": 15.905, "beta": 93.84}, "sites": [["C", "2a", 0.0068, 0, 0.2514], ["C", "2a", 0.1044, 0.755, 0.4217], ["C", "2a", 0.2281, 0.7712, 0.9387], ["C", "2a", 0.2462, 0.9092, 0.3688], ["C", "2a", 0.2497, 0.653, 0.8513], ["C", "2a", 0.3758, 0.7275, 0.3184], ["C", "2a", 0.3739, 0.0965, 0.4252], ["C", "2a", 0.4258, 0.7821, 0.8115], ["H", "2a", -0.0014, 0.8949, 0.447], ["H", "2a", 0.0247, 0.5974, 0.3859], ["H", "2a", 0.0384, 0.8945, 0.7812], ["H", "2a", 0.0722, 0.6775, 0.0961], ["H", "2a", 0.1897, 0.6635, 0.4751], ["H", "2a", 0.2496, 0.3888, 0.9888], ["H", "2a", 0.2712, 0.4347, 0.8557], ["H", "2a", 0.281, 0.2395, 0.4566], ["H", "2a", 0.2935, 0.5585, 0.2899], ["H", "2a", 0.2862, 0.842, 0.0971], ["H", "2a", 0.3184, 0.366, 0.1311], ["H", "2a", 0.4092, 1.0021, 0.8135], ["H", "2a", 0.4394, 0.8448, 0.2688], ["H", "2a", 0.4188, 0.7215, 0.7449], ["H", "2a", 0.458, 0.9776, 0.4729], ["H", "2a", 0.4775, 0.2085, 0.3887], ["H", "2a", 0.4978, 0.6488, 0.3598], ["O", "2a", 0.0356, 0.2606, 0.7577], ["O", "2a", 0.1347, 0.0982, 0.3121], ["O", "2a", 0.2076, 0.0165, 0.9499], ["O", "2a", 0.3947, 0.1991, 0.1465], ["N", "2a", 0.0703, 0.7005, 0.7982], ["N", "2a", 0.2193, 0.6587, 0.0859], ["N", "2a", 0.2353, 0.5894, 1.0008]], "relaxed_in": "r²SCAN+rVV10", "before_relaxation": {"source": "a measured one from the Crystallography Open Database", "space_group": "P2_1", "cell": {"a": 6.927, "b": 5.007, "c": 16.239, "beta": 94.48}, "sites": [["C", "2a", 0.0023, 0, 0.2519], ["C", "2a", 0.1005, 0.7523, 0.4179], ["C", "2a", 0.2285, 0.7672, 0.935], ["C", "2a", 0.2406, 0.9049, 0.3674], ["C", "2a", 0.252, 0.6518, 0.8491], ["C", "2a", 0.3656, 0.7257, 0.3176], ["C", "2a", 0.3669, 0.0891, 0.4234], ["C", "2a", 0.4257, 0.7783, 0.8122], ["H", "2a", 0.0109, 0.8781, 0.4411], ["H", "2a", 0.0272, 0.6239, 0.3823], ["H", "2a", 0.071, 0.8709, 0.78], ["H", "2a", 0.0947, 0.6739, 0.088], ["H", "2a", 0.1735, 0.6568, 0.4629], ["H", "2a", 0.27, 0.4189, 0.987], ["H", "2a", 0.2733, 0.4547, 0.854], ["H", "2a", 0.2847, 0.2169, 0.4501], ["H", "2a", 0.286, 0.5813, 0.2922], ["H", "2a", 0.295, 0.7999, 0.091], ["H", "2a", 0.351, 0.3379, 0.127], ["H", "2a", 0.4158, 0.9753, 0.8148], ["H", "2a", 0.4207, 0.831, 0.2743], ["H", "2a", 0.4277, 0.7257, 0.7535], ["H", "2a", 0.4406, 0.9828, 0.4657], ["H", "2a", 0.4567, 0.186, 0.3904], ["H", "2a", 0.4705, 0.6493, 0.3542], ["O", "2a", 0.0367, 0.2652, 0.7588], ["O", "2a", 0.1317, 0.0959, 0.3116], ["O", "2a", 0.2094, 0.0095, 0.9466], ["O", "2a", 0.4017, 0.1928, 0.1431], ["N", "2a", 0.0763, 0.7014, 0.7949], ["N", "2a", 0.2221, 0.6522, 0.0795], ["N", "2a", 0.2337, 0.5843, 0.995]]}}, "values": {"formation_energy_eV_per_atom": -0.383, "energy_above_hull_meV_per_atom": 160, "cohesive_energy_eV_per_atom": 4.36, "band_gap_eV": 4.98, "gap_is_direct": false, "least_direct_gap_eV": 5.01, "density_g_per_cm3": 1.37, "volume_Å3_per_atom": 8.3, "magnetic_order": "none", "covalent_groups_of_non_metals_per_formula_unit": {"C8H17N3O4": 1}, "dimensions_of_bonding": 0, "is_polar": true, "nearest_neighbours_Å": {"H–O": 1.0, "H–N": 1.02, "C–H": 1.09, "C–O": 1.23}, "neighbours": {"C1": "2 O at 1.23 and 1.34 Å and 1 N at 1.35 Å", "C2, C6 and C7": "3 H at 1.09 Å and 1 C at 1.52 Å", "C3": "1 O at 1.24 Å, 1 N at 1.34 Å (O–C–N 124°) and 1 C at 1.52 Å", "C4": "1 O at 1.47 Å and 3 C at 1.52 Å", "C5": "1 H at 1.09 Å, 1 N at 1.45 Å and 2 C at 1.52 and 1.53 Å", "C8": "2 H at 1.10 Å (108° apart), 1 O at 1.41 Å and 1 C at 1.53 Å (O–C–C 111°)", "H1, H2, H5, H7, H8, H9, H12, H13, H14, H15, H16 and H17": "1 C at 1.09 to 1.10 Å", "H3 and H6": "1 N at 1.02 Å, facing 1 O at 1.85 to 1.96 Å (N–H···O 165 to 168°)", "H4 and H10": "1 N at 1.02 Å, facing 1 O at 2.05 to 2.14 Å (N–H···O 139 to 167°)", "H11": "1 O at 1.00 Å, facing 1 N at 1.73 Å (O–H···N 167°)", "O1 and O3": "1 C at 1.23 to 1.24 Å", "O2": "2 C at 1.34 and 1.47 Å (119° apart)", "O4": "1 H at 1.00 Å and 1 C at 1.41 Å", "N1": "1 H at 1.02 Å and 2 C at 1.35 and 1.45 Å (C–N–C 120°)", "N2": "2 H at 1.02 Å (108° apart) and 1 N at 1.41 Å", "N3": "1 H at 1.02 Å, 1 C at 1.34 Å and 1 N at 1.41 Å (C–N–N 123°)"}, "lowest_mixture_of_other_formulas": [{"formula": "NH3·H2O", "space_group": "Pbca", "share_of_atoms": 0.656, "formation_energy_eV_per_atom": -0.675}, {"formula": "C", "share_of_atoms": 0.25}, {"formula": "H2O", "space_group": "R-3", "share_of_atoms": 0.094, "formation_energy_eV_per_atom": -1.067, "structure_is_from": "the Materials Project"}], "energy_above_that_mixture_meV_per_atom": 160}, "measured": ["Measured at 120 K: a = 6.927 Å, b = 5.007 Å, c = 16.239 Å and β = 94.48° (Pinheiro et al., Acta Crystallographica E, 2010; COD 2225517). The relaxed volume is 5.4% smaller. In the measured cell, the relaxed fractional coordinates put every atom but H within 0.11 Å of its measured place, and every H within 0.28 Å. A measured place of H is often rough, above all where it was found with X-rays, which hardly see H and put it too near the atom that it is bonded to."], "notes_on_the_results": {"notes": ["DFT reaches this structure both by itself and after a learned potential has taken the relaxation's first steps. No distortion of lower symmetry was looked for, except any that an order of spins or orbitals brings, so the crystal may be unstable against one.", "Its volume ends 5% smaller than in the measured structure from which it began. The calculation leaves out thermal and zero-point expansion.", "The strongest bonds, judged by their lengths, form separate C₈H₁₇O₄N₃ groups, and the shortest contact between those is H–N at 1.73 Å. Between atoms other than H it is O–N at 2.71 Å.", "No moments survive from a start with parallel spins.", "The band gap is indirect, from the zone-boundary point k = (0.5, 0, −0.5) to a point near k = (0.21, 0, −0.11). The least direct gap lies at the zone-boundary point k = (0.5, 0, 0). Here k is in the reciprocal axes of the conventional cell."]}, "run_times": {"relaxation_and_ground_state": ["The learned potential PET-MAD, first guess at the structure, which DFT may not use (64 atoms): 49 s on 4 vCPUs (AMD EPYC).", "r²SCAN+rVV10 single point, 2 runs (64 atoms, 18 k-points, spin-polarised): 11 to 18 s each on 16 vCPUs (AMD EPYC).", "r²SCAN+rVV10 relaxation, 4 runs (64 atoms): from 22 s (12 k-points, 9 steps) to 36 s (18 k-points, 14 steps) on 16 vCPUs (AMD EPYC), summing to 1.8 min.", "r²SCAN+rVV10 single point with band energies, 3 runs (64 atoms, 24 k-points): from 14 s (bands at 15 k-points) to 31 s (bands at 57 k-points) on 16 vCPUs (AMD EPYC), summing to 75 s.", "Together these used 60 vCPU-minutes."]}}